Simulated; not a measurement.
{"formula": "CsCeCuI6", "space_group": "C2", "property": "electric field gradients and quadrupole couplings", "method": {"name": "r²SCAN+rVV10", "program": "dft", "known_error": "In our tests on 74 crystals, 83 quadrupole couplings of various elements lay typically 10% from the measured ones, and within 25% four times in five, though small ones can be far off."}, "notes": ["The gradients are for atoms at rest. Vzz is the tensor's principal value of largest size. A coupling is the size of eQVzz/h, for the isotope's tabulated quadrupole moment Q (Stone, IAEA, INDC(NDS)-0833, 2021). A site's number counts its element's sites in the structure's order.", "Spin–orbit coupling is left out, which can move the gradients at and beside Ce and I. In our tests it moved some heavy elements' by next to nothing, and Bi's in Bi₂Se₃ by over half.", "The remaining notes are on the crystal's structure and ground state.", "r²SCAN leaves the 4f electron of trivalent Ce at the Fermi level, which can make an insulator a metal. A partly filled 4f shell has several states in r²SCAN, and a calculation can end in one that is up to 0.1 eV per atom above the lowest. r²SCAN binds monovalent Cu in halides too weakly against divalent Cu and the metal, by 0.3 to 0.5 eV for each Cu atom in our tests against measurement. So it makes the real CuCl, CuBr and CuI unstable, and halides with less Cu too stable.", "r²SCAN+rVV10 puts Cu's and Ag's filled d levels too high, so such a compound's gap is typically 1 to 2 eV too narrow, and can close."], "caution": "Some of these results are doubtful; see the notes after them.", "structure": {"cell": {"a": 7.151, "b": 13.891, "c": 8.256, "beta": 95.68}, "sites": [["Cs", "2a", 0, 0, 0], ["Ce", "2b", 0, 0.2751, 0.5], ["Cu", "2b", 0, 0.5315, 0.5], ["I", "4c", 0.2139, 0.4317, 0.3368], ["I", "4c", 0.2426, 0.7605, 0.1909], ["I", "4c", 0.2626, 0.1425, 0.3297]], "relaxed_in": "r²SCAN+rVV10", "starting_structure": "a calculated one from the Alexandria database"}, "values": {"sites": {"Cs": {"Vzz_1e21_V_per_m2": -2.47, "asymmetry": 0.97, "isotope": "133Cs", "quadrupole_coupling_size_MHz": 0.205, "highest_NQR_line_MHz": 0.039}, "Ce": {"Vzz_1e21_V_per_m2": null}, "Cu": {"Vzz_1e21_V_per_m2": 1.39, "asymmetry": 0.64, "Vzz_axis": "at 43° to its shortest bond (to I)", "isotope": "63Cu", "quadrupole_coupling_size_MHz": 7.4, "highest_NQR_line_MHz": 3.94}, "I1": {"Vzz_1e21_V_per_m2": -21.1, "asymmetry": 0.74, "isotope": "127I", "quadrupole_coupling_size_MHz": 352, "highest_NQR_line_MHz": 97.1}, "I2": {"Vzz_1e21_V_per_m2": 11.2, "asymmetry": 0.7, "isotope": "127I", "quadrupole_coupling_size_MHz": 187, "highest_NQR_line_MHz": 51.9}, "I3": {"Vzz_1e21_V_per_m2": 21.7, "asymmetry": 0.48, "isotope": "127I", "quadrupole_coupling_size_MHz": 362, "highest_NQR_line_MHz": 104}}}, "ground_state": {"method": "r²SCAN+rVV10", "program": "dft", "energy_above_hull_meV_per_atom": 76, "magnetic_order": "none"}, "notes_on_the_results": {"notes": ["In 10²¹ V/m², Vzz comes out as −6.72 (asymmetry 0.99) at Ce. That isn't given as a value, since the f shell may be partly filled, and this calculation can't be relied on for which of its orbitals are filled.", "By Löwdin's projections, Cu's d orbitals hold 9.81 electrons, and dxy + dx²−y² − (dxz + dyz)/2 − dz² is +0.02, with z along the axis of Vzz. These counts move charge from anions to cations, so they compare only between sites with like neighbours, and to about 0.03 electron. A positive imbalance makes Vzz more positive, but uneven p orbitals, which aren't counted, often outweigh it.", "Where the asymmetry is near 1, Vzz's sign and axis say little.", "The remaining notes are on the crystal's structure and ground state.", "Its Ce comes out tetravalent, with no moment, which is doubtful in a compound without N, O, F or Cl: in our tests Ce was trivalent in all 30 such compounds that had a gap and a measured structure, though most of their formulas ask for that. So the real crystal, if it exists, may have moments on Ce, and then a narrower gap or none, whatever the method's usual error."]}, "run_times": {"this_property": ["r²SCAN+rVV10 single point with electric field gradients (9 atoms, 108 k-points): 40 s on 16 vCPUs (AMD EPYC).", "r²SCAN+rVV10 single point (9 atoms, 108 k-points): 44 s on 16 vCPUs (AMD EPYC).", "Together these used 22 vCPU-minutes."]}}